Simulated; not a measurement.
{"formula": "TlAgMg2F6", "space_group": "Fm-3m", "property": "relaxed structure and formation energy", "method": {"name": "r²SCAN", "program": "our DFT code", "known_error": "On oxides and halides in our tests, it missed measured formation enthalpies by 0.07 eV per atom and volumes by 1% on average. Its competing phases and elements may have used any of our builds. Put on one zero, their energies agreed within 0.13 meV per atom in nine of ten, but about one magnetic run in fifty ended in another state."}, "notes": ["A learned potential took the relaxation's first steps, and DFT finished it. No distortion of lower symmetry was looked for, except any that an order of spins or orbitals brings, so the crystal may be unstable against one.", "The values with spin–orbit coupling rest on a further run, with no atom moved. All the others leave it out. In our tests on six compounds, our DFT code and VASP differed by 0.01 eV per atom on average in the coupling's effect on the formation energy.", "The hull is built from a list of measured and predicted phases of these elements, in the same method. Most of those were relaxed by a learned potential and then loosely by DFT, which in a few left the potential's cell as it was.", "In our tests the cohesive energies of 22 transition metals missed by 0.4 eV per atom on average, and a compound carries its elements' errors in proportion.", "Without spin–orbit coupling, which lowers free atoms of Tl, Pb, Bi and Po, the cohesive energy is too high.", "The formation energy is relative to hcp Tl, fcc Ag, hcp Mg and F₂ molecules.", "Our list of phases has no other structure of this formula, so none was compared.", "r²SCAN puts Cu's and Ag's filled d levels too high, so such a compound's gap is typically 1 to 2 eV too narrow, and can close."], "structure": {"cell": {"a": 7.997}, "sites": [["Tl", "4a", 0, 0, 0], ["Ag", "4b", 0.5, 0.5, 0.5], ["Mg", "8c", 0.25, 0.25, 0.25], ["F", "24d", 0, 0.25, 0.25]], "relaxed_in": "r²SCAN", "before_relaxation": {"source": "a calculated one, made by putting other elements into a structure from the Materials Project or the Crystallography Open Database and relaxing it with the learned potential PET-OMat", "space_group": "Fm-3m", "cell": {"a": 8.136}, "sites": [["Tl", "4a", 0, 0, 0], ["Ag", "4b", 0.5, 0.5, 0.5], ["Mg", "8c", 0.25, 0.25, 0.25], ["F", "24d", 0, 0.25, 0.25]]}}, "values": {"formation_energy_eV_per_atom": -2.906, "energy_above_hull_meV_per_atom": 19, "cohesive_energy_eV_per_atom": 4.27, "band_gap_eV": 3.11, "gap_is_direct": false, "least_direct_gap_eV": 4.28, "density_g_per_cm3": 6.17, "volume_Å3_per_atom": 12.78, "magnetic_order": "none", "formation_energy_with_spin_orbit_eV_per_atom": -2.886, "band_gap_with_spin_orbit_eV": 3.1, "least_direct_gap_with_spin_orbit_eV": 4.23, "dimensions_of_bonding": 3, "is_polar": false, "nearest_neighbours_Å": {"Mg–F": 2.0, "Ag–F": 2.83, "Tl–F": 2.83}, "neighbours": {"Tl": "12 F at 2.83 Å [TlF₁₂ cuboctahedron]", "Ag": "12 F at 2.83 Å [AgF₁₂ cuboctahedron]", "Mg": "6 F at 2.00 Å [MgF₆ octahedron]", "F": "2 Mg at 2.00 Å (180° apart), 2 Tl at 2.83 Å and 2 Ag at 2.83 Å"}, "shortest_distances_of_other_pairs_Å": {"Tl–Mg": 3.46, "Ag–Mg": 3.46, "Tl–Ag": 4.0, "Mg–Mg": 4.0}, "lowest_mixture_of_other_formulas": [{"formula": "MgF2", "space_group": "P4_2/mnm", "share_of_atoms": 0.525, "formation_energy_eV_per_atom": -3.835, "structure_is_from": "the Materials Project"}, {"formula": "Tl3F5", "space_group": "Pnma", "share_of_atoms": 0.2, "formation_energy_eV_per_atom": -2.007, "structure_is_from": "Alexandria"}, {"formula": "Ag2F", "space_group": "P-3m1", "share_of_atoms": 0.15, "formation_energy_eV_per_atom": -0.847, "structure_is_from": "the Materials Project"}, {"formula": "TlMgF3", "space_group": "Pm-3m", "share_of_atoms": 0.125, "formation_energy_eV_per_atom": -3.069, "structure_is_from": "the Materials Project"}], "energy_above_that_mixture_meV_per_atom": 19}, "notes_on_the_results": {"notes": ["Through its 12 F, Tl shares faces with 6 Ag and 8 Mg, and corners with 12 Tl. Through its 12 F, Ag shares faces with 6 Tl and 8 Mg, and corners with 12 Ag. Through its 6 F, Mg shares faces with 4 Tl and 4 Ag, and corners with 6 Mg (Mg–F–Mg 180°).", "No moments survive from a start with parallel spins.", "The band gap is indirect, from X to Γ. The least direct gap lies at L."]}, "run_times": {"relaxation_and_ground_state": ["Our DFT code, r²SCAN single point, 2 runs (10 atoms, 4×4×4 k-mesh): 5 s and 7 s (spin-polarised) on 4 vCPUs (Intel Xeon).", "Our DFT code, r²SCAN relaxation, 2 runs (10 atoms): 7 s (4×4×4 k-mesh, 5 steps) and 10 s (7×7×7 k-mesh, 2 steps) on 4 vCPUs (Intel Xeon).", "Our DFT code, r²SCAN single point with band energies, 2 runs (10 atoms, 4×4×4 k-mesh): 8 s (bands at 21 k-points) and 9 s (bands at 33 k-points) on 4 vCPUs (Intel Xeon).", "Our DFT code, r²SCAN+SOC single point with band energies (10 atoms, 4×4×4 k-mesh, bands at 9 k-points): 13 s on 4 vCPUs (Intel Xeon).", "Together these used 3.9 vCPU-minutes."]}}